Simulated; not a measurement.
{"formula": "Cu4FeGe2S7", "space_group": "C2", "property": "electronic permittivity and Born charges", "method": {"name": "HSE06 perturbation theory, with the ions held, on the structure from r²SCAN, in its magnetic order and averaged over that order's domains", "program": "dft", "known_error": "In our tests of HSE06 on 15 magnetic insulators, beside four in which it gave no value or didn't finish, the electronic permittivity was typically 6% from the measured one, and no crystal's mean error was much over 10%, except in two compounds of Eu, whose values were 20 and 51% too high."}, "notes": ["The indices and the reflectance, at normal incidence, hold well below the gap and above the vibrations, and the polarisability is by Clausius and Mossotti's relation. A single permittivity is a mean over directions, and the single index and the reflectance follow from the mean electronic permittivity. The principal indices are listed lowest first, and the birefringence is their spread.", "Tensors have x along a and y in the plane of a and b, and a Born tensor is that of the atom at its site's listed position, with a row for each direction of the field. An element's sites are numbered in the structure's order.", "The structure's stability wasn't tested in HSE06.", "The remaining notes are on the crystal's structure and ground state.", "r²SCAN can choose the wrong magnetic order, or give one to a crystal that really has none."], "caution": "Some of these results are doubtful; see the notes after them.", "values": {"electronic_permittivity": 7.53, "refractive_index": 2.74, "principal_refractive_indices": [2.723, 2.732, 2.777], "birefringence": 0.054, "reflectance_below_the_gap": 0.217, "electronic_polarisability_Å3_per_formula_unit": 42.0, "electronic_permittivity_tensor": [[7.5, 0, 0.14], [0, 7.46, 0], [0.14, 0, 7.62]], "born_charges_e": [{"site": "Cu1", "mean": 0.7, "tensor": [[0.7, -0.09, -0.01], [0.23, 0.7, -0.09], [-0.03, -0.01, 0.7]]}, {"site": "Cu2", "mean": 0.69, "tensor": [[0.63, 0.03, 0.02], [-0.01, 0.72, 0.11], [0.01, -0.15, 0.72]]}, {"site": "Fe", "mean": 1.74, "tensor": [[1.66, 0, -0.07], [0, 1.79, 0], [-0.06, 0, 1.78]]}, {"site": "Ge", "mean": 2.95, "tensor": [[2.89, 0.17, 0.06], [-0.06, 2.79, -0.08], [0.06, 0.26, 3.16]]}, {"site": "S1", "mean": -1.67, "tensor": [[-1.11, 0, -0.7], [0, -1.16, 0], [-0.63, 0, -2.76]]}, {"site": "S2", "mean": -1.48, "tensor": [[-1.52, -0.41, 0.22], [-0.27, -1.54, 0.5], [0.08, 0.44, -1.4]]}, {"site": "S3", "mean": -1.49, "tensor": [[-1.34, -0.1, -0.06], [-0.18, -1.62, 0.63], [0.13, 0.6, -1.51]]}, {"site": "S4", "mean": -1.4, "tensor": [[-1.65, -0.26, 0.16], [-0.22, -1.36, 0.06], [0.08, 0.05, -1.19]]}]}, "structure": {"cell": {"a": 11.708, "b": 5.315, "c": 8.343, "beta": 98.55}, "sites": [["Cu", "4c", 0.1422, 0, 0.4335], ["Cu", "4c", 0.2118, 0.5029, 0.1429], ["Fe", "2a", 0, 0.0105, 0], ["Ge", "4c", 0.0754, 0.5195, 0.7167], ["S", "2b", 0, 0.2617, 0.5], ["S", "4c", 0.0705, 0.7556, 0.2168], ["S", "4c", 0.1445, 0.2593, 0.9229], ["S", "4c", 0.2171, 0.7508, 0.6444]], "relaxed_in": "r²SCAN", "starting_structure": "a calculated one from the Open Quantum Materials Database"}, "ground_state": {"method": "r²SCAN", "program": "dft", "energy_above_hull_meV_per_atom": 0, "magnetic_order": "antiferromagnetic"}, "notes_on_the_results": {"notes": ["Those differ slightly, which adds to the error of any difference between the runs, and can by itself fail a check.", "The field's first k-mesh was too coarse, so HSE06's response is from a finer one.", "Where the gap without exact exchange is narrow or closed, as it is here, HSE06's electronic permittivity can be far off.", "The remaining notes are on the crystal's structure and ground state.", "Without a U, the gap in r²SCAN of a compound with moments on an open d shell can be several times too narrow."]}, "run_times": {"this_property": ["HSE06 single point (28 atoms, 18 k-points, spin-polarised): 3.2 min on 16 vCPUs (AMD EPYC).", "HSE06 DFPT permittivity and Born charges with their ground state (28 atoms, 18 k-points, spin-polarised): 2.9 h on 32 vCPUs (AMD EPYC).", "PBEsol+U single point, 3 runs (28 atoms, spin-polarised): from 15 s (18 k-points) to 79 s (90 k-points) on 16 vCPUs (AMD EPYC), summing to 1.9 min.", "PBEsol+U search for the lowest filling of the orbitals (28 atoms, 6 k-points, spin-polarised, light settings): 40 s on 4 vCPUs (AMD EPYC).", "PBEsol+U single point with band energies, 2 runs (28 atoms, 90 k-points, spin-polarised): 46 s (bands at 7 k-points) and 3.5 min (bands at 184 k-points) on 16 vCPUs (AMD EPYC).", "HSE06 DFPT permittivity and Born charges with their ground state (28 atoms, 72 k-points, further k-points of its own for the field's response, spin-polarised): 2.7 h on 32 vCPUs (Intel Xeon).", "Together these used 182 vCPU-hours."]}}